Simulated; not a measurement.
{"formula": "Mg3Rh3Ga2", "space_group": "Immm", "property": "Bader charges", "method": {"name": "r²SCAN, with Bader's analysis of the density", "program": "our DFT code", "known_error": "In our tests on over 100 crystals, our DFT code's and VASP's mean charges of an element differed by 0.01 e in the median, and by about 0.3 e at most, in perchlorates, where our DFT code's match a calculation with all the electrons."}, "notes": ["Sites are numbered by element in the order of the structure's list, and are given only where an element's atoms differ by 0.05 e or more.", "A Bader charge is not an oxidation state: in a salt it's usually smaller, and in an alloy it also counts how the atoms share the space.", "Our own script averages the atoms' charges, and gives any maximum of the density on a bond between two like atoms of a non-metal or metalloid to those atoms.", "Electrons between the atoms, as in an electride, count as an atom's unless the density has a maximum there."], "values": {"mean_charges_e": {"Mg": 1.58, "Rh": -1.65, "Ga": 0.11}, "charges_of_unlike_sites_e": {"Rh1": -2.01, "Rh2": -1.47}, "mean_basin_volumes_Å3": {"Mg": 5.4, "Rh": 24.8, "Ga": 14.7}}, "structure": {"cell": {"a": 3.363, "b": 4.171, "c": 17.114}, "sites": [["Mg", "2a", 0, 0, 0], ["Mg", "4j", 0.5, 0, 0.3818], ["Rh", "2c", 0.5, 0.5, 0], ["Rh", "4j", 0.5, 0, 0.1417], ["Ga", "4i", 0, 0, 0.2509]], "relaxed_in": "r²SCAN", "starting_structure": "a calculated one from the Alexandria database"}, "ground_state": {"method": "r²SCAN", "program": "our DFT code", "energy_above_hull_meV_per_atom": 90, "magnetic_order": "none"}, "run_times": {"this_property": ["Our DFT code, r²SCAN single point with Bader charges (8 atoms, 972 k-points): 32 s on 4 vCPUs (AMD EPYC)."]}}